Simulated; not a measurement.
{"formula": "Nb2O5", "space_group": "C2/c", "property": "point defect", "of": {"defect": "S on O's site", "site": ["O", "8f", 0.1099, 0.4453, 0.9733]}, "method": {"name": "r²SCAN supercell at one k-point, searched from several starting structures in PBEsol, relaxed in VASP, given its energies by single points in our DFT code, corrected for its size, and set against HSE06's band edges, with VASP's changes of energy in a larger supercell of 168 atoms", "program": "VASP 6.6.1 for the supercells' structures, with our DFT code for their energies, our DFT code for the band edges and the permittivity, and pydefect 0.10.1 for the correction", "known_error": "This sort of defect wasn't checked systematically, but donors' levels deeper than 0.1 eV were 0.4 eV from measured ones on average, and anion vacancies' 0.6 eV; formation energies were 0.5 eV off for Schottky and Frenkel pairs, nearly all in halides, and a like calculation of neutral oxygen vacancies was 0.8 eV off; those tests had no larger supercell. All those tests but the oxygen vacancies' had VASP's energies for the supercells, and not our DFT code's. The cells weren't relaxed again in our DFT code, which would usually change the energies only slightly. A capture's relaxation and emission peak are more sensitive to that."}, "notes": ["The remaining notes are on the crystal's structure and ground state.", "In a wide-gap oxide of Ti, V, Nb, Ta, Mo or W, the gap in r²SCAN is typically 0 to 15% below the measured edge of absorption, by our tests."], "caution": "Some of these results are doubtful; see the notes after them.", "structure": {"cell": {"a": 12.795, "b": 4.893, "c": 5.579, "beta": 104.56}, "sites": [["Nb", "8f", 0.1403, 0.2423, 0.251], ["O", "4e", 0, 0.1058, 0.25], ["O", "8f", 0.1099, 0.4453, 0.9733], ["O", "8f", 0.2055, 0.07, 0.6281]], "relaxed_in": "r²SCAN", "starting_structure": "a measured one from the Crystallography Open Database"}, "values": {"host_band_gap_eV": 4.07, "stable_charges": [4, 0], "further_charges_may_be_stable": true, "transition_levels": [{"charges": "+4/0", "above_valence_band_eV": 2.57, "below_conduction_band_eV": 1.5}], "formation_energy_with_fermi_level_at_valence_band_top_eV": {"+4": -8.5, "+3": -5.2, "+2": -3.23, "+1": -0.36, "0": 1.77}, "formation_energy_with_fermi_level_in_mid_gap_eV": null, "growth_for_these_energies": {"favours_the_defect": "most", "chemical_potentials_from_elements_at_0_K_eV": {"S": -0.15, "O": -2.71}, "in_equilibrium_with": ["solid NbS₃ from the Materials Project", "solid NbS₂ from the Materials Project"]}, "capture_of_a_carrier": {"charge_before": 0, "captures": "hole", "zero_phonon_line_eV": 2.13, "relaxation_energy_eV": 0.92, "mean_phonon_energy_meV": 56, "huang_rhys_factor": 16.4, "classical_barrier_to_nonradiative_capture_eV": 0.39, "emission_peak_if_radiative_eV": 1.2, "emission_width_at_300_K_eV": 0.6}}, "ground_state": {"method": "r²SCAN", "program": "our DFT code", "energy_above_hull_meV_per_atom": 0, "magnetic_order": "none"}, "notes_on_the_results": {"notes": ["Charges from +4 to −2 were calculated, in a supercell of 70 atoms whose images lie 9.7 Å apart. There, at one mean-value k-point, away from Γ, VASP relaxed 119 defect structures with PBEsol, and then, with r²SCAN, the best at each charge that the defect held. A relaxation stops, often at its first step in the second functional, once it is predicted to gain under 4 meV more in the first or 8 meV in the second, and that gain is counted. One that runs out of steps may have up to 50 meV left. The size correction (after Kumagai and Oba) uses a static permittivity of 17 to 58 by axis. Each of three sites of O had its own search through the charges. The numbers here are for the site O2, on which the defect costs least in r²SCAN, to within 0.1 eV, in mid-gap.", "Aligned by the mean electrostatic potential, HSE06's valence-band top lies 0.70 eV below r²SCAN's, and its conduction-band bottom 0.35 eV above r²SCAN's, whose gap is 3.02 eV with the supercell's settings. Unless it is said below, a deep level stays put while those edges move, so its depth changes by that edge's shift.", "The formation energies and levels are from single points in our DFT code with r²SCAN, at the same k-point, on the structures that VASP relaxed: the perfect cell's and the defect's at charges of +4, +3, +2, +1 and 0. The elements' energies are our DFT code's too, as the chemical potentials are. The structures, the spins, the orbitals that decide which states count, the changes in the larger supercell and the relaxation that follows a capture are VASP's. So are r²SCAN's own gap and band edges above, and the energy by which the perfect crystal traps a carrier, which therefore compares only roughly with the energies here. Any other structure's energy is VASP's, plus the two codes' difference at the nearest of those charges.", "With r²SCAN, VASP also relaxed the states that are stable or nearly so in a larger supercell, of 168 atoms whose images lie 12.8 Å apart, and corrected them likewise. That changed their energies by +0.24 eV at +4, +0.24 eV at +3, +0.13 eV at +2, −0.02 eV at +1 and −0.03 eV at 0. The results include those changes, while the structures, the relaxation that follows a capture and any other state's energy are the first cell's. Counting from the valence-band top, the first cell alone gave (+4/0) at 2.64 eV. A still larger cell might move the formation energy by up to as much again, either way.", "The level (+4/0) takes more than one electron at once (negative U), and there the charge +3 lies 0.74 eV higher, +2 lies 0.13 eV higher and +1 lies 0.44 eV higher.", "At a charge of 0, it has 2 Nb at 2.19 to 2.40 Å, where O had 2 Nb at 1.80 to 2.07 Å, and lies 0.4 Å off the site. At a charge of +4, it has 2 O at 1.56 to 1.61 Å, where O had 2 Nb at 1.80 to 2.07 Å, and lies 1.5 Å off the site, and one Nb atom has moved 1.6 Å away from the defect's site.", "At a charge of +2 it or the atoms near it can rearrange, but the best such structure that was found misses being stable by 0.13 eV where it comes nearest: it has 1 O at 1.65 Å, where O had 2 Nb at 1.80 to 2.07 Å, and lies 0.7 Å off the site.", "At a charge of 0 the defect can capture a hole from the valence-band top, which frees 2.13 eV. The atoms then move, by 2.3 amu^½ Å in mass-weighted distance, and give 0.92 eV to phonons, so the emission peaks at 1.20 eV. Of that relaxation, 0.30 eV is the correction for the cell's size, mostly for the ions' polarisation beyond it. The motion and its forces are only those within the cell. By the forces that set off that motion, the phonons' mean energy is 56 meV, and so the Huang–Rhys factor is 16. That makes the band 0.54 eV wide at half its height in the cold, and 0.60 eV at 300 K. The two states' parabolas cross 0.39 eV up, which is the classical barrier to capture without light. Any error in HSE06's gap passes into these energies. This capture is at the level (+1/0), 2.13 eV above the valence-band top and 1.94 eV below the conduction-band bottom. That isn't among the levels above, since the state at a charge of +1 misses being stable by 0.44 eV where it comes nearest. In that state, with one unpaired electron and 62% of the atoms' spin on one S, it has 2 Nb at 2.38 to 2.45 Å and 6 O at 2.63 to 2.90 Å, where O had 2 Nb at 1.80 to 2.07 Å and 3 O at 2.73 to 2.87 Å, and lies 0.5 Å off the site. Stiff modes rule the phonons' mean energy, so the Huang–Rhys factor is a lower bound. The hole is taken from its band's edge, though by this method it first traps itself in this crystal, by 0.43 eV, which would lower the zero-phonon line by as much. In our tests in GaN, this method's emission peaks were 0.15 to 0.9 eV too low.", "The levels on the other sites are only for information, and are from r²SCAN's energies in the first supercell, counted from HSE06's valence-band top. On O1 it costs 1.24 eV more in mid-gap, and has (+4/0) at 2.22 eV. On O3 it costs 1.03 eV more in mid-gap, and has (+4/0) at 2.46 eV.", "These numbers aren't settled, and are only for information. In mid-gap the formation energy came out at −0.37 eV.", "O₂ is taken as no richer than at 1000 K and 1 bar, and all else is at 0 K. With the Fermi level less than 2.13 eV above the valence-band top its energy is below zero, so it would form until it had pushed the Fermi level back.", "No charge more positive than +4 was calculated, though it may reach one, so a level may be missing, and the formation energy too high. An electron that might trap itself beside it wasn't sought. Only the nearest neighbours are listed, so longer bonds may be left out. An element's sites are numbered in the order in which the structure lists them. In such a compound of Nb, HSE06's gap may be too wide as well as too narrow, and the levels' depths err with it. The edges' error also passes into the formation energies of charged states, and of those with a shallow or localised carrier."]}, "run_times": {"this_property": ["Our DFT code, r²SCAN single point, 7 runs: from 4 s (14 atoms, 60 k-points) to 63 s (70 atoms, 1 k-point, spin-polarised, charged cell) on 4 vCPUs, summing to 3.9 min.", "Our DFT code, HSE06 single point with band energies (14 atoms, 36 k-points, bands at 7 k-points): 54 s on 16 vCPUs (AMD EPYC).", "Our DFT code, r²SCAN single point with band energies (14 atoms, 120 k-points, bands at 4 k-points): 5 s on 4 vCPUs (AMD EPYC).", "Our DFT code, r²SCAN DFPT Γ-point phonons, permittivity and Born charges with their ground state (14 atoms, 60 k-points, 60-point k-mesh for the density and further k-points of its own for the field's response): 16 s on 16 vCPUs (AMD EPYC).", "pydefect, finite-size charge corrections, 136 runs: 2 to 3 s each on 4 vCPUs, summing to 5.0 min.", "Its runs, timed or not, include those on the perfect crystal, and any on an element, but not those behind its hull of competing phases."]}}